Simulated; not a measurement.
{"formula": "Cu2Al2TeS3", "space_group": "C2", "property": "point defect", "of": {"defect": "Te vacancy"}, "method": {"name": "DD-RSH-CAM supercell at one k-point, with the atoms held where r²SCAN left them after a search in PBEsol, and corrected for its size", "program": "VASP 6.6.1, with our DFT code for the band gap and the permittivities, our DFT code for the step to the valence-band top, and pydefect 0.10.1 for the correction", "known_error": "Seven anion vacancies' levels were 0.2 eV from measured ones on average. Any check of this hybrid's levels against measurement, here or in the notes, used r²SCAN's step from the supercell's highest filled level to the valence-band top. None was repeated with the hybrid's own step, which is used here. That step is calculated in our DFT code, and is taken to be the same in VASP."}, "notes": ["Charges from +2 to −4 were calculated, in a supercell of 48 atoms whose images lie 10.2 Å apart. There, at one mean-value k-point, away from Γ, VASP relaxed 22 defect structures with PBEsol, and then, with r²SCAN, the best at each charge that the defect held. A relaxation stops, often at its first step in the second functional, once it is predicted to gain under 4 meV more in the first or 8 meV in the second, and that gain is counted. One that runs out of steps may have up to 50 meV left. The size correction (after Kumagai and Oba) uses a static permittivity of 8.5 to 9.1 by axis.", "The remaining notes are on the crystal's structure and ground state.", "r²SCAN puts Cu's and Ag's filled d levels too high, so such a compound's gap is typically 0.6 to 1.1 eV too narrow, and can close."], "caution": "Some of these results are doubtful; see the notes after them.", "structure": {"cell": {"a": 12.073, "b": 5.477, "c": 5.485, "beta": 116.09}, "sites": [["Cu", "4c", 0.1373, 0, 0.8612], ["Al", "4c", 0.1321, 0.5441, 0.4006], ["Te", "2a", 0, 0.2658, 0], ["S", "2b", 0, 0.7727, 0.5], ["S", "4c", 0.25, 0.2785, 0.7402]], "relaxed_in": "r²SCAN", "starting_structure": "a calculated one from the Open Quantum Materials Database"}, "values": {"host_band_gap_eV": 2.93, "stable_charges": null, "transition_levels": [{"charges": "+2/0", "above_valence_band_eV": 0.87, "below_conduction_band_eV": 2.06}, {"charges": "0/-1", "above_valence_band_eV": 2.55, "below_conduction_band_eV": 0.37}, {"charges": "-1/-2", "above_valence_band_eV": null, "below_conduction_band_eV": null}]}, "ground_state": {"method": "r²SCAN", "program": "our DFT code", "energy_above_hull_meV_per_atom": 46, "magnetic_order": "none"}, "notes_on_the_results": {"notes": ["VASP then ran DD-RSH-CAM on six of the defect's structures and on the perfect cell, with the atoms held. Those are the states that were stable in r²SCAN or might become so, and the hybrid hasn't tested any other charge. The valence-band top is the perfect cell's highest level, moved by DD-RSH-CAM's own step from its k-point to the true top, and the gap of 2.9 eV is DD-RSH-CAM's by our DFT code. These values leave out spin–orbit coupling, which hardly changes the ground state's gap. The step from the perfect cell's highest filled level to the valence-band top is 0.07 eV, by two DD-RSH-CAM runs in our DFT code on r²SCAN's structures: the perfect supercell at its one k-point, and the crystal's own cell on a k-mesh. Having only one k-point shifts that level, usually downwards through the exact exchange, and counting the step from it cancels that error. DD-RSH-CAM's share of exact exchange falls from 100% at short range to 15% at long range, which is the inverse of the crystal's electronic permittivity, and is half way between at 0.4 Å. In our tests DD-RSH-CAM gives Cu₂O its measured gap, but makes those of CuCl, CuBr and CuI 0.5 to 0.8 eV too wide.", "The level (+2/0) lies 0.87 eV above the valence-band top and 2.06 eV below the conduction-band bottom. (0/−1) lies 2.55 eV above the valence-band top and 0.37 eV below the conduction-band bottom.", "At a charge of +2, its 2 nearest Cu (at first 2.56 Å away) move about 0.35 Å outwards, and its 2 nearest Al (at first 2.57 Å away) move about 0.85 Å outwards. At a charge of 0, its 2 nearest Cu (at first 2.56 Å away) move about 0.3 Å outwards, and its 2 nearest Al (at first 2.57 Å away) move about 0.5 Å inwards. At a charge of −1, with one unpaired electron and 60% of the atoms' spin on two Cu and two Al, one Cu atom nearby moves 2.0 Å, into the empty site, and then has 2 Al at 2.41 to 2.48 Å and 1 Cu at 2.43 Å, while one other Cu atom moves 1.2 Å. At a charge of −2, one Cu atom nearby moves 2.3 Å, into the empty site, and then has 2 Al at 2.31 to 2.41 Å and 1 Cu at 2.38 Å, while one other Cu atom moves 1.4 Å.", "At a charge of −1 and −2 it has in effect become Cu on Te's site beside a vacancy of Cu. No barrier to that change was calculated, so a plain vacancy may persist, with other levels. Only the nearest neighbours are listed, so longer bonds may be left out.", "The charge −1 is stable by only 0.03 eV, which is within this method's error, so it may not be stable at all.", "Separate calculations, on this crystal or similar ones, suggest that, at a charge of +2, 0, −1, −3 or −4, the vacancy may have a lower structure than this search found. So the values that this is estimated to change most aren't given, and others may be off by some tenths of an eV. The other values and notes are for the structures that were found, which may persist behind a barrier that wasn't calculated."]}, "run_times": {"this_property": ["Our DFT code, r²SCAN DFPT permittivity and Born charges with their ground state (8 atoms, 96 k-points, further k-points of its own for the field's response): 50 s on 16 vCPUs (AMD EPYC).", "Our DFT code, RPA@r²SCAN dielectric matrix at one q-point with its ground state (8 atoms, 4 k-points, 679 empty bands, 150 eV screening cutoff): 13 s on 16 vCPUs (AMD EPYC).", "Our DFT code, DD-RSH-CAM single point (8 atoms, 60 k-points): 76 s on 16 vCPUs (AMD EPYC).", "Our DFT code, DD-RSH-CAM's screened stand-in single point with band energies (8 atoms, 60 k-points, bands at 4 k-points): 2.2 min on 16 vCPUs (AMD EPYC).", "Our DFT code, r²SCAN single point (8 atoms, 60 k-points): 9 s on 4 vCPUs (AMD EPYC).", "Our DFT code, HSE06 single point with band energies (8 atoms, 60 k-points, bands at 4 k-points): 75 s on 16 vCPUs (AMD EPYC).", "Our DFT code, r²SCAN single point with band energies (8 atoms, 128 k-points, bands at 4 k-points): 7 s on 4 vCPUs (AMD EPYC).", "Our DFT code, r²SCAN DFPT Γ-point phonons, permittivity and Born charges with their ground state (8 atoms, 96 k-points, further k-points of its own for the field's response): 49 s on 16 vCPUs (AMD EPYC).", "pydefect, finite-size charge corrections, 29 runs: 2 to 3 s each on 4 vCPUs (AMD EPYC), summing to 62 s.", "Our DFT code, DD-RSH-CAM single point of the perfect supercell for the step to the valence-band top (48 atoms, 1 k-point): 13 s on 16 vCPUs (Intel Xeon).", "Our DFT code, DD-RSH-CAM single point with band edges for the step to the valence-band top (8 atoms, 125 k-points): 18 s on 16 vCPUs (Intel Xeon).", "Its runs, timed or not, include those on the perfect crystal, and the semilocal search for the defect's structures."]}}